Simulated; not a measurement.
{"step": "cyclo[CCCH2CH2CCCH2CH2]* → cyclo[CCCH2CH2CCCH2CH]* + H*", "face": "Ir(211)", "about": "Part of a network of reactions for the thermal atomic layer deposition of Ir on itself. The slab was cut from the crystal at rev-vdW-DF2's lattice (a = 3.859 Å), and is 8.5 Å thick, with its lowest 50% of atoms held. It has (111) terraces three atoms wide, between (100) steps. In rev-vdW-DF2's tests of this slab with Cl, CO and an adatom, a finer k-mesh than the energies' moved an energy of adsorption by up to 0.008 eV (0.4%), a wider cell (where the site was the same) by 0.009 eV (0.5%), and more held layers by 0.02 eV (1.2%), where the percentages are of those energies' mean size.", "method": "Plane-wave PAW DFT in our DFT code. rev-vdW-DF2 made the structures and vibrations, from starts that learned potentials proposed, and r²SCAN+rVV10, optB88-vdW and RPBE are single points on those structures. optB88-vdW is close kin to rev-vdW-DF2, so their agreement shows little, and RPBE has no dispersion, so it binds large fragments too weakly. A star marks what is adsorbed. Each fragment is alone in its cell on a clean face, where a film that grows is crowded and rough. Energies are electronic, with no zero-point energy unless they say so. The slab is Ir72, with its lowest 36 atoms held, in a cell of 1.09 nm² by 25 Å, with a dipole correction. Its k-mesh is 2×2 shifted for structures and 3×3 shifted for energies, which are extrapolated from a Gaussian smearing of 0.2 eV. Each energy had a search for lower electronic states. rev-vdW-DF2's also tested for a magnet, and the other methods have spin only where it found one. Wavenumbers are with the slab held still, so by the reduced mass the stretch of a bond to one of its atoms is too low, by up to about half where that atom is much the lighter. Reactants and products are each at their lowest found, and apart, from runs that aren't among those timed here. Atoms count as bonded within 1.22 times the sum of their covalent radii plus 0.1 Å, and hollows of different stacking aren't told apart.", "search": "The learned potential PET-MAD began 18 scans and 40 guesses with the bonds half made, and refined the lowest, which it also tried at 24 other places. Another learned potential climbed from 32 copies of the lowest tops. DFT tried 1 of the lowest paths, and a lower one may exist. Moves between sites and conformers are taken to be faster than the step. One calculator jumped between all these structures, which is the likely cause of any warning on its trajectory's energy.", "known_errors": ["Against 15 barriers of small molecules on Ru, Rh, Ir and NiAl, derived from measurements (three are those of functionals that match molecular beams, one of them RPBE), the mean absolute error was 0.41 eV (46% of the mean size) in rev-vdW-DF2, 0.50 (55%) in r²SCAN+rVV10, 0.35 (39%) in optB88-vdW and 0.16 (18%) in RPBE. On average rev-vdW-DF2 put the 7 from the gas 0.56 eV (77%) too low, the 5 splittings on the surface 0.29 eV (31%) too low and the 3 recombinations 0.28 eV (22%) too high. In rev-vdW-DF2, 29 differences between them of over 0.2 eV (0.87 on average) were 58% off, and 86% had the right sign. So rev-vdW-DF2 missed our pass mark (0.2 eV and 25%, with differences under 50% off and 85% right in sign). RPBE met it. Trends between faces are barely tested. No measured case had a halogen, a precursor or a large ligand, or was on Mo or a silicide.", "A random 162 steps were searched again on PET-MAD alone, about three times as hard and from another seed. In rev-vdW-DF2 its top was over 0.1 eV lower (about 14% of a typical barrier) in 24, and that much higher in 11. Only 10 of the lower ones were converged saddles that lead to the products, and those were at most 0.5 eV lower.", "As a test of the program alone, VASP made r²SCAN+rVV10 single points on the same structures for 1099 steps of smaller fragments without spin. Its barriers differed from our DFT code's by a mean 0.004 eV (0.6% of their mean size), and by at most 0.03."], "outcome": "The top is a saddle that was converged on DFT's forces, with a negative curvature along its mode. DFT relaxations from its two sides gave the structures before and after it. Those could stop at 0.05 eV/Å, so either may be a shelf and no true minimum.", "top_above_the_reactants_eV": {"rev-vdW-DF2": 0.57, "r²SCAN+rVV10": 0.55, "optB88-vdW": 0.66, "RPBE": 0.67, "range": "0.12 eV, 20% of their mean size (0.11 eV without RPBE)"}, "reaction_energy_eV": {"rev-vdW-DF2": -0.48, "r²SCAN+rVV10": -0.56, "optB88-vdW": -0.4, "RPBE": -0.39, "range": "0.17 eV, 37% of their mean size (0.16 eV without RPBE)", "signs": "agree"}, "rates": {"about": "By transition-state theory, at kT/h over the highest in free energy of the top and the two sides, with no tunnelling, diffusion or count of equivalent paths. Where two fragments meet, a constant is per site, and is to be multiplied by both coverages. The adsorbate's atoms vibrate harmonically on a rigid slab, with imaginary modes and those under 50 cm⁻¹ raised to that, which understates the entropy of what is loosely bound.", "°C": [200, 300, 400], "forward": {"rev-vdW-DF2_zero_point_change_to_the_top_eV": -0.14, "rev-vdW-DF2_prefactor_over_the_top_at_300_°C_per_s": "5.4e+12", "log10_rate_constant_per_s": {"rev-vdW-DF2": [8.1, 9.0, 9.6], "r²SCAN+rVV10": [8.2, 9.1, 9.7], "optB88-vdW": [7.1, 8.1, 8.9], "RPBE": [7.0, 8.0, 8.8], "range": [1.2, 1.1, 0.9], "range_without_RPBE": [1.1, 1.0, 0.8]}}, "backward": {"rev-vdW-DF2_zero_point_change_to_the_top_eV": 0.0, "rev-vdW-DF2_prefactor_over_the_top_at_300_°C_per_s": "9.4e+12", "log10_rate_constant_per_s": {"rev-vdW-DF2": [1.7, 3.7, 5.1], "r²SCAN+rVV10": [1.1, 3.2, 4.7], "optB88-vdW": [1.6, 3.6, 5.1], "RPBE": [1.6, 3.6, 5.1], "range": [0.6, 0.5, 0.4], "range_without_RPBE": [0.6, 0.5, 0.4]}}}, "in_rev-vdW-DF2": {"apart": {"cyclo[CCCH2CH2CCCH2CH2]*": "C to 2 Ir (×4)", "cyclo[CCCH2CH2CCCH2CH]*": "C to 2 Ir (×4); C to 1 Ir", "H*": "H to 2 Ir"}, "along_the_path": {"before": {"eV_against_the_top_on_the_structures_mesh": -0.57, "parting_C14–H16_Å": 1.11, "bonded": "C to 2 Ir (×4)"}, "top": {"eV_against_the_top_on_the_structures_mesh": 0.0, "parting_C14–H16_Å": 1.55, "bonded": "C to 2 Ir (×4); C to 1 Ir; H to 1 Ir"}, "after": {"eV_against_the_top_on_the_structures_mesh": -0.52, "parting_C14–H16_Å": 2.6, "bonded": "C to 2 Ir (×4); C to 1 Ir; H to 2 Ir"}}, "at_the_top": {"bonds_to_the_slab_Å": {"C1–Ir(s)": [2.05, 2.2], "C2–Ir(s)": [2.13, 2.18], "C9–Ir(s)": [2.11, 2.14], "C10–Ir(s)": [2.11, 2.13], "C14–Ir(s)": [2.34], "H16–Ir(s)": [1.63]}, "own_bonds_Å": {"C1–C2": 1.42, "C2–C3": 1.52, "C3–C6": 1.59, "C6–C9": 1.52, "C9–C10": 1.47, "C10–C11": 1.52, "C1–C14": 1.49, "C11–C14": 1.54}, "bader_charge_e": -0.57, "bader_charges_e": {"C1": -0.23, "C2": -0.2, "C3": 0.04, "C6": 0.03, "C9": -0.2, "C10": -0.21, "C11": 0.05, "C14": -0.05}, "work_function_eV": {"clean": 5.53, "with_it": 4.56}, "d_band_centre_of_the_bonded_atoms_when_clean_eV": -2.08, "largest_move_of_a_slab_atom_Å": 0.19, "wavenumbers_cm-1": "778i 146 170 234 244 268 282 334 357 388 398 438 456 513 554 632 681 712 776 798 832 853 925 954 985 1020 1062 1085 1126 1174 1194 1196 1218 1269 1288 1300 1317 1400 1406 1429 2068 2899 2903 2924 2944 2946 2970 2990", "structure_Å": "C1 0.00 0.00 1.19; C2 -1.13 0.86 1.31; C3 -2.27 0.58 2.27; H4 -2.77 1.52 2.50; H5 -1.81 0.22 3.21; C6 -3.42 -0.44 1.86; H7 -3.66 -1.03 2.76; H8 -4.32 0.14 1.63; C9 -3.22 -1.42 0.71; C10 -2.09 -2.37 0.69; C11 -1.04 -2.35 1.80; H12 -0.65 -3.37 1.93; H13 -1.53 -2.07 2.76; C14 0.17 -1.42 1.58; H15 0.88 -1.51 2.43; H16 1.16 -2.41 0.91; Ir(s) -1.03 0.15 -0.75; Ir(s) 1.43 0.91 0.03; Ir(s) -0.81 2.60 0.13; Ir(s) -3.49 -0.72 -1.26; Ir(s) -4.93 -2.51 0.01; Ir(s) -1.39 -2.46 -1.31; Ir(s) -2.84 -4.24 0.01; Ir(s) 1.11 -1.69 -0.55"}}, "run_times": ["a search for a fragment's poses with the learned potential PET-MAD (88 atoms): 892 s on 16 vCPUs (Intel Xeon).", "a search for a step's saddles with the learned potential PET-MAD (88 atoms): 482 s on 16 vCPUs (Intel Xeon).", "rev-vdW-DF2 search for a saddle and its ends in our DFT code, with the learned potential PET-MAD choosing the steps (88 atoms): 679 s on 16 vCPUs (Intel Xeon).", "rev-vdW-DF2 relaxation of a slab in our DFT code (72 atoms): 37 s on 16 vCPUs (AMD EPYC).", "rev-vdW-DF2 single point on a slab in our DFT code, with a search for lower electronic states, 3 runs (72 to 88 atoms): 23 to 1,589 s each on 16 vCPUs (AMD EPYC, Intel Xeon).", "r²SCAN+rVV10 single point on a slab in our DFT code, with a search for lower electronic states, 2 runs (72 to 88 atoms): 120 to 185 s each on 16 vCPUs (AMD EPYC).", "optB88-vdW single point on a slab in our DFT code, with a search for lower electronic states, 2 runs (72 to 88 atoms): 48 to 77 s each on 16 vCPUs (AMD EPYC).", "RPBE single point on a slab in our DFT code, with a search for lower electronic states, 2 runs (72 to 88 atoms): 37 to 68 s each on 16 vCPUs (AMD EPYC).", "searches for saddles and their ends with a learned potential, and not DFT (88 atoms): 19 s on one shared H100.", "rev-vdW-DF2 force constants of an adsorbate by finite differences in our DFT code, 3 runs (88 atoms): 707 to 873 s each on 16 vCPUs (AMD EPYC, Intel Xeon)."]}